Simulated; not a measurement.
{"formula": "CeCu2Si2", "space_group": "I4/mmm", "property": "the elastic constants, and the bulk, shear and Young's moduli", "method": {"name": "small strains, starting from the crystal as relaxed in rVV10", "program": "VASP 6.6.1", "run_in": "rVV10", "as_run": ["VASP strained the relaxed crystal, in rVV10."], "in_general": "The cell is strained slightly along each independent direction, its atoms are relaxed, and the elastic constants are read from the stresses, in the ground state's own method and magnetic order. The moduli are Hill's means for a dense polycrystal at 0 K. They say how a perfect crystal gives at first, and nothing of when it yields or breaks. Our DFT code, VASP or ABINIT gives the forces and stresses, and our own scripts fit the constants to them. Outside our DFT code they also relax the atoms, and they correct VASP's stress for its cutoff."}, "notes": ["VASP strained the relaxed crystal, in rVV10."], "values": {"bulk_modulus_in_GPa": 111, "shear_modulus_in_GPa": 71, "Young's_modulus_in_GPa": 175}, "structure": {"cell": {"a": 4.115, "c": 9.857}, "sites": [["Ce", "2a", 0, 0, 0], ["Cu", "4d", 0, 0.5, 0.25], ["Si", "4e", 0, 0, 0.3795]], "relaxed_in": "rVV10", "starting_structure": "a measured one from the Crystallography Open Database"}, "notes_on_the_results": {"notes": ["Elastic constants in GPa (atoms relaxed under strains of about 2%, x along a and y in the plane of a and b): C₁₁ = 201, C₁₂ = 49.9, C₁₃ = 79.8, C₃₃ = 182, C₄₄ = 87.2, C₆₆ = 62.2.", "A polycrystal, by Hill's mean: bulk modulus 111 GPa, shear modulus 70.7 GPa, Young's modulus 175 GPa, Poisson's ratio 0.24."]}, "run_times": {"this_calculation": ["The learned potential PET-OMat, finite-difference Hessian to precondition DFT's relaxation, 4 runs (5 atoms): 7 to 8 s each on 4 vCPUs (Intel Xeon), summing to 30 s.", "VASP, rVV10 relaxation in a fixed cell for the elastic constants, 4 runs (5 atoms, 17×17×17 k-mesh): from 9.0 min (2 steps) to 53 min (3 steps) on 16 vCPUs, summing to 2.1 h.", "Together these used 34 vCPU-hours."]}}